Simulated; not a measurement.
{"formula": "SrCaSn2Cl8", "space_group": "P-1", "property": "Bader charges", "method": {"name": "r²SCAN+rVV10, with Bader's analysis of the density", "program": "our DFT code", "known_error": "In our tests on over 100 crystals, our DFT code's and VASP's mean charges of an element differed by 0.01 e in the median, and by about 0.3 e at most, in perchlorates, where our DFT code's match a calculation with all the electrons."}, "notes": ["Sites are numbered by element in the order of the structure's list, and are given only where an element's atoms differ by 0.05 e or more.", "A Bader charge is not an oxidation state: in a salt it's usually smaller, and in an alloy it also counts how the atoms share the space.", "Our own script averages the atoms' charges, and gives any maximum of the density on a bond between two like atoms of a non-metal or metalloid to those atoms.", "The values leave out spin–orbit coupling.", "The remaining notes are on the crystal's structure and ground state.", "The gap of a halide in r²SCAN+rVV10 is typically 25 to 35% too narrow, by our tests."], "values": {"mean_charges_e": {"Sr": 1.64, "Ca": 1.61, "Sn": 1.36, "Cl": -0.75}, "charges_of_unlike_sites_e": {"Cl1": -0.77, "Cl2": -0.77, "Cl3": -0.72, "Cl4": -0.73}, "mean_basin_volumes_Å3": {"Sr": 19.4, "Ca": 13.5, "Sn": 24.1, "Cl": 33.7}}, "structure": {"cell": {"a": 5.989, "b": 6.671, "c": 8.835, "alpha": 90.57, "beta": 90.53, "gamma": 90.25}, "sites": [["Sr", "1a", 0, 0, 0], ["Ca", "1b", 0, 0, 0.5], ["Sn", "2i", 0.5249, 0.5041, 0.2558], ["Cl", "2i", 0.2072, 0.19, 0.2641], ["Cl", "2i", 0.2703, 0.1128, 0.7412], ["Cl", "2i", 0.2549, 0.6654, 0.4541], ["Cl", "2i", 0.2614, 0.6464, 0.0442]], "relaxed_in": "r²SCAN+rVV10", "starting_structure": "a calculated one from the Alexandria database"}, "ground_state": {"method": "r²SCAN+rVV10", "program": "our DFT code", "energy_above_hull_meV_per_atom": 58, "magnetic_order": "none"}, "run_times": {"this_property": ["Our DFT code, r²SCAN+rVV10 single point with Bader charges (12 atoms, 120 k-points): 25 s on 16 vCPUs (Intel Xeon)."]}}